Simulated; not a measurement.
{"formula": "LiCl2", "space_group": "P-1", "property": "electric field gradients and quadrupole couplings", "method": {"name": "r²SCAN+rVV10", "program": "dft", "known_error": "In our tests on 74 crystals, 83 quadrupole couplings of various elements lay typically 10% from the measured ones, and within 25% four times in five, though small ones can be far off."}, "notes": ["The gradients are for atoms at rest. Vzz is the tensor's principal value of largest size. A coupling is the size of eQVzz/h, for the isotope's tabulated quadrupole moment Q (Stone, IAEA, INDC(NDS)-0833, 2021). A site's number counts its element's sites in the structure's order.", "The remaining notes are on the crystal's structure and ground state.", "The gap of a halide in r²SCAN+rVV10 is typically 25 to 35% too narrow, by our tests."], "caution": "The crystal's structure or ground state is in some doubt; see the notes after the results.", "structure": {"cell": {"a": 3.802, "b": 3.828, "c": 9.167, "alpha": 97.07, "beta": 101.19, "gamma": 104.68}, "sites": [["Li", "2i", 0.1012, 0.2562, 0.3652], ["Cl", "2i", 0.095, 0.1125, 0.9149], ["Cl", "2i", 0.3031, 0.3586, 0.6465]], "relaxed_in": "r²SCAN+rVV10", "starting_structure": "a calculated one from the Alexandria database"}, "values": {"sites": {"Li": {"Vzz_1e21_V_per_m2": -0.053, "asymmetry": 0.52, "isotope": "7Li", "quadrupole_coupling_size_MHz": 0.052, "highest_NQR_line_MHz": 0.027}, "Cl1": {"Vzz_1e21_V_per_m2": 52.8, "asymmetry": 0.06, "Vzz_axis": "towards a neighbouring Cl", "isotope": "35Cl", "quadrupole_coupling_size_MHz": 104, "highest_NQR_line_MHz": 52.1}, "Cl2": {"Vzz_1e21_V_per_m2": 2.98, "asymmetry": 0.05, "Vzz_axis": "at 88° to its shortest bond (to Li)", "isotope": "35Cl", "quadrupole_coupling_size_MHz": 5.89, "highest_NQR_line_MHz": 2.95}}}, "ground_state": {"method": "r²SCAN+rVV10", "program": "dft", "energy_above_hull_meV_per_atom": 37, "magnetic_order": "none"}, "notes_on_the_results": {"notes": ["By Löwdin's projections, Cl1's p orbital along the axis of Vzz holds 1.10 electrons, and the two across it 1.98 each on average; Cl2's p orbital along the axis of Vzz holds 1.88 electrons, and the two across it 1.93 each on average. These counts move charge from anions to cations, so they compare only between sites with like neighbours, and to about 0.03 electron. In our tests such counts followed large changes of a gradient, but not always those of about 10%.", "The remaining notes are on the crystal's structure and ground state.", "The crystal's relaxation moved far from the starting structure.", "The crystal's strongest bonds, judged by their lengths, formed layers before its relaxation, and now form a three-dimensional network."]}, "run_times": {"this_property": ["r²SCAN+rVV10 single point with electric field gradients (6 atoms, 320 k-points): 3 s on 16 vCPUs (Intel Xeon).", "r²SCAN+rVV10 single point (6 atoms, 320 k-points): 8 s on 16 vCPUs (Intel Xeon).", "Together these used 2.9 vCPU-minutes."]}}